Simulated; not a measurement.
{"formula": "BaIrO3", "space_group": "P6_3/mmc", "property": "band gap", "method": {"name": "HSE06, without phonons or spin–orbit coupling, but for the values that name the coupling", "program": "dft", "known_error": "In our tests HSE06 closed several narrow gaps, of up to 0.3 eV, and an optical one of 0.75 eV. A zero can also be false where the real crystal has a lower symmetry."}, "notes": ["The calculation keeps the crystal's symmetry, so it could miss a gap that needs orbitals or charges to order, or atoms to pair."], "caution": "The crystal's structure or ground state is in some doubt; see the notes after the results.", "structure": {"cell": {"a": 5.766, "c": 5.075}, "sites": [["Ba", "2c", "1/3", "2/3", 0.25], ["Ir", "2a", 0, 0, 0], ["O", "6h", 0.8419, 0.6838, 0.25]], "relaxed_in": "r²SCAN", "starting_structure": "a calculated one from the Open Quantum Materials Database"}, "values": {"band_gap_eV": 0.0, "band_gap_with_spin_orbit_eV": 0.0}, "measured": ["Measured on BaIrO3 (9R, C2/m): optical gap 0.15 eV (single crystal, approximate, gap opening below the 180 K magnetic transition)."], "ground_state": {"method": "r²SCAN", "program": "dft", "energy_above_hull_meV_per_atom": 11, "band_gap_eV": 0.0, "band_gap_with_spin_orbit_eV": 0.0, "magnetic_order": "none"}, "notes_on_the_results": {"notes": ["When HSE06 is made self-consistent with spin–orbit coupling, there is still no gap.", "The remaining notes are on the crystal's structure and ground state.", "The crystal lies 11 meV per atom above another structure of this formula, one from our own calculations in space group Pnma."]}, "run_times": {"this_property": ["HSE06 single point with band energies (10 atoms, 150 k-points, bands at 5 k-points): 87 s on 16 vCPUs (Intel Xeon).", "HSE06 single point (10 atoms, 150 k-points): 25 s on 16 vCPUs (AMD EPYC).", "r²SCAN+SOC single point with band energies (10 atoms, 252 k-points, with a search for the band edges over many further k-points): 13 s on 16 vCPUs (AMD EPYC).", "HSE06+SOC single point with band energies (10 atoms, 150 k-points, bands at 1 k-point): 4.6 min on 16 vCPUs (AMD EPYC).", "Together these used 1.8 vCPU-hours."]}}